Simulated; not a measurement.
{"formula": "KLi3Ni4F12", "space_group": "Im-3", "property": "altermagnetism and spin splitting", "method": {"name": "r²SCAN+U (U = 2.4 eV on Ni)", "program": "dft", "known_error": "Its classing of a given order agreed with a second analysis for all 137 antiferromagnets in our tests, so it is as sure as the calculated order and structure."}, "notes": ["In the calculated order, spins are opposed in all of the Ni–Ni pairs at 3.77 Å and in none at 5.33 Å. The real crystal's pattern can be another.", "The remaining notes are on the crystal's structure and ground state.", "In our tests on five chlorides and bromides, the gap in r²SCAN with a U was up to 1.5 eV too narrow. We have tested no fluoride, whose gap may be several eV too narrow.", "r²SCAN+U can choose the wrong magnetic order, or give one to a crystal that really has none."], "values": {"is_altermagnet": false, "largest_spin_moment_within_a_sphere_μB": 1.75, "best_other_order_less_best_altermagnet_meV_per_magnetic_atom": -9.9}, "structure": {"cell": {"a": 7.539}, "sites": [["K", "2a", 0, 0, 0], ["Li", "6b", 0, 0.5, 0.5], ["Ni", "8c", 0.25, 0.25, 0.25], ["F", "24g", 0, 0.1805, 0.3125]], "relaxed_in": "r²SCAN+U (U = 2.4 eV on Ni)", "starting_structure": "a calculated one from the Alexandria database"}, "ground_state": {"method": "r²SCAN+U", "program": "dft", "energy_above_hull_meV_per_atom": 26, "magnetic_order": "antiferromagnetic"}, "notes_on_the_results": {"notes": ["It isn't an altermagnet, since a translation takes one spin's atoms to the other's, which makes the two spins' bands the same at every k-point. Of the orders that were searched, the best altermagnet lies 9.9 meV per Ni higher. That compares the best order of each sort on the structure and k-points of the search's rougher runs, and so leaves out what each gains by relaxing."]}}